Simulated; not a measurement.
{"property": "capture of carriers at a defect's level", "host": "wurtzite AlN", "formula": "AlN", "space_group": "P6_3mc", "defect": "O on a site of N next to an interstitial H", "symbol": "O_N–H_i", "level": "(+2/+1)", "series": ["Capture at the levels of O_N–H_i in wurtzite AlN", "Capture at the (+2/+1) level of O_N in wurtzite AlN, alone and with a neighbouring defect", "Capture at the (+2/+1) level of H_i in wurtzite AlN, alone and with a neighbouring defect"], "method": "Every value is calculated by DFT, and not measured, in our plane-wave PAW DFT code. Each is under its method's name: the screened hybrid HSE06; DD-r²SCAN, which is r²SCAN with a share of 1/ε∞ = 0.236 of unscreened exact exchange; the middle-range hybrid HISS; or plain r²SCAN, whose gap is too narrow. The cell has 160 sites, on r²SCAN's lattice, with one mean-value k-point and smooth cutoffs centred on 510 eV (HSE06 and HISS) and 540 eV (DD-r²SCAN and r²SCAN). Each charge's start came from a search of many sites, shapes and spins in r²SCAN and HSE06, on an earlier build. HSE06 relaxed those starts. To find two states that a downhill path joins, one charge's structure is then given the other charge and relaxed. Each method relaxed both states at those spins, and followed each along the line through the minima, with closed shells kept unpolarised. Lower electronic states were searched for at both minima's structures, and not at the other points. The points take a looser SCF tolerance than the default, which moved a test's energy by under 0.2 meV. Where the carrier leaves its orbital on the defect, the difference of the two curves is extended as a straight line. Levels have Kumagai and Oba's correction (Phys. Rev. B 89, 195205), and count from that method's own band edges. The ions beyond the cell are added, as a second vibration that a point charge displaces, to the relaxation energies, Huang–Rhys factors, light, barriers and cross-sections. Cross-sections follow Alkauskas, Yan and Van de Walle (Phys. Rev. B 90, 075202), on each method's anharmonic curves. All take HSE06's electron–phonon coupling with the bands within 26 meV of the edge, uncorrected for the cell's charge, and a point charge's Sommerfeld factor at HSE06's harmonic mean mass. That analysis is by our own code. There is no spin–orbit coupling, dispersion term, vibrational entropy or narrowing of the gap by vibrations.", "lab_check": {"result": "This kind missed most of the marks that were set before it was compared with measurements. Only its levels passed. The figures are HSE06's, mostly for Si, Ge and GaN, and no gate oxide or silicon nitride was checked.", "levels": "Passed in HSE06 and DD-r²SCAN, and missed in the other two. 55 of 57 were found, and missed by 0.13 eV on average (10% of the gap), and by up to 0.67. DD-r²SCAN's missed by 0.13, HISS's by 0.18 and r²SCAN's by 0.28. Differences within a host missed by 0.14 eV, which is 90% of their mean size, though those over 0.2 eV had the right sign in 93% of pairs. The only three in oxides (Ga₂O₃ and ZnO) were all about 0.4 eV too shallow (34 to 71% of their depth). HSE06's gaps of GaN and AlN are 8% too narrow, and the other hybrids' 5 to 16% too wide. Oxides' gaps may be further off.", "relaxation_energies": "Missed. 20 were too large by 0.17 eV on average (53% of the measured mean), as an offset and not a factor, and the other hybrids' were larger still. In GaN about 0.07 eV of that comes from how the measured ones are defined. Changes within a host were good to 28%, and those over 0.1 eV had the right sign in 96% of pairs. Ten phonon energies were 37% too low, largely as they leave out the ions beyond the cell.", "light": "Missed. All 16 energies were too low, by 0.45 eV on average (17%; DD-r²SCAN's missed by 12% and HISS's by 11%) and by up to 1.3 in ZnO, though changes over 0.2 eV within a host all had the right sign. Ten widths in GaN were within 11% on average, but their order was unreliable.", "cross_sections": "Missed badly. 30 of 44 got a value. The 16 that release under three times their relaxation energy were off by a median factor of 10, and by up to 10⁵. The other 14 were off by a median factor of about 6,000, and by up to 10¹⁰ or more, nearly all too low, as were all 7 at attractive centres.", "barriers": "Missed. The cross-sections' own had a value for only 11, which missed by 0.02 eV on average, or as much as their size. Of the 16 classical barriers on the curves, 8 were under 0.1 eV, and the rest were 0.12 to 2.3 eV. So a high barrier or a small cross-section here doesn't show that the real capture is slow."}, "known_error": "A random sample, of 69 levels of 25 defects, was repeated in HSE06 in a cell about twice as large, at one k-point. In gaps over 2 eV the levels moved by 0.3% of the gap on average, the relaxation energies by 1.5% of their mean and the barriers by 5% of theirs. In narrower gaps those were 1.3%, 7% and 27%, the last mostly in a few cases. Cross-sections typically moved under twofold, but at worst by over 10⁵ (in Ge). By the later, fuller set of those repeats, about one in nine distances between the minima, and one in seven Huang–Rhys factors, moved by 10% or more. Searching 26 crossings in all coordinates changed their barriers by about 20% of their mean, and lowered 5 by over 0.1 eV. In a small cell, VASP's HSE06 repeated 172 sums of the two relaxation energies to 0.3% of their mean in the wider gaps, and to 0.5% in the narrower. In one more it ended in another electronic state, and was 55% higher. A barrier that rests on an extended curve is rough. Searching 61 defects again, with three times the random moves, found a lower state at 7 of their 183 stable charges (4%).", "definitions": "Q is the mass-weighted distance along the straight line from the higher charge's minimum (x = 0) to the lower's (x = 1). A charge's relaxation energy is its energy at the other's structure above its own minimum. Its phonon energy is from the cell's curvature along Q about that minimum, and its Huang–Rhys factor counts the phonons in its relaxation. A barrier on the curves is the least classical energy at which the two states meet, with the carrier at its band's edge. Tunnelling or a crossing off the line can make a real activation energy far lower, and a repulsive centre's field adds to it. Marcus's is (released − λ)²/4λ, for the mean relaxation energy λ, where the two are within twofold. A capture is inverted if it releases more than the final charge's relaxation energy. Light's energies are vertical ones, between the level and that band's edge. They're given where they lie in the gap and both charges keep the carrier on the defect, and don't show that it glows. A width is at half height, for a Gaussian. It takes one vibration along the line for all those in the cell, and so is narrower than they would give wherever soft and stiff ones both take part. A cross-section is for direct capture by many phonons alone, into one final structure, and is the coefficient over √(3kT/m), with the density-of-states mass. It leaves out capture through excited or hydrogen-like states, other vibrations, Auger capture and light, so a real one can be far larger. The carrier is taken to be in its band, though many oxides trap holes by themselves. A host's atom between the sites, with an empty site beside it, has sometimes just swung aside by about 1 Å, with its bonds whole. A small v is a vacancy.", "notes_with_values_in_HSE06_unless_they_name_another_method": ["Some of these results are doubtful; see the notes after them."], "band_gap_eV": {"HSE06": 5.59, "DD-r²SCAN": 6.65, "HISS": 6.62, "r²SCAN": 4.91}, "level_above_valence_band_eV": {"HSE06": 3.35, "DD-r²SCAN": 3.82, "HISS": 3.96, "r²SCAN": 2.63}, "distance_between_the_minima_u½Å": {"HSE06": 1.95, "DD-r²SCAN": 1.94, "HISS": 1.93, "r²SCAN": 1.99}, "longest_move_of_an_atom_Å": {"HSE06": 1.01, "DD-r²SCAN": 1.02, "HISS": 1.01, "r²SCAN": 1.06}, "part_of_each_relaxation_energy_from_ions_beyond_the_cell_eV": 0.2, "states": [{"charge": 2, "net_spin_μB": 0, "structure_in_HSE06": "One O lies on a 4-fold site of N, with 4 Al at 1.91 to 1.99 Å. One H lies between the sites, with 1 N at 1.04 Å. Those two atoms are 2.75 Å apart.", "relaxation_energy_eV": {"HSE06": 3.62, "DD-r²SCAN": 3.84, "HISS": 4.13, "r²SCAN": 3.29}, "phonon_energy_meV": {"HSE06": 187, "DD-r²SCAN": 194, "HISS": 199, "r²SCAN": 182}, "Huang_Rhys_factor": {"HSE06": 20.0, "DD-r²SCAN": 21.0, "HISS": 21.0, "r²SCAN": 19.0}}, {"charge": 1, "net_spin_μB": 1, "structure_in_HSE06": "One O lies on a 4-fold site of N, with 4 Al at 1.93 to 1.97 Å and 1 H at 2.32 Å. One H lies between the sites, with 3 Al at 1.96 to 2.02 Å, 5 N at 2.08 to 2.33 Å and 1 O at 2.32 Å. Those two atoms are 2.32 Å apart.", "relaxation_is_a_rough_one_from_an_extended_curve_in": "HSE06, DD-r²SCAN, HISS and r²SCAN", "relaxation_energy_eV": {"HSE06": 2.69, "DD-r²SCAN": 2.93, "HISS": 2.97, "r²SCAN": 2.77}, "phonon_energy_meV": {"HSE06": 71, "DD-r²SCAN": 71, "HISS": 73, "r²SCAN": 68}, "Huang_Rhys_factor": {"HSE06": 37.0, "DD-r²SCAN": 40.0, "HISS": 39.0, "r²SCAN": 39.0}}], "electron_capture": {"reaction": "O_N–H_i(+2) + e⁻ → O_N–H_i(+1)", "centre": "attractive", "energy_released_eV": {"HSE06": 2.24, "DD-r²SCAN": 2.83, "HISS": 2.66, "r²SCAN": 2.27}, "barrier_rests_on_an_extended_curve_in": "HSE06, DD-r²SCAN, HISS and r²SCAN", "barrier_on_the_curves_eV": {"HSE06": 0.05, "DD-r²SCAN": 0.0, "HISS": 0.02, "r²SCAN": 0.05}, "Marcus's_barrier_eV": {"HSE06": 0.07, "DD-r²SCAN": 0.02, "HISS": 0.06, "r²SCAN": 0.05}, "doubts_on_the_cross_section": "A value over 1.4e-13 cm² passes what s-wave scattering allows at 300 K, so it only shows that the capture is very fast.", "direct_multiphonon_cross_section_at_300_K_cm²": {"HSE06": 1.3e-13, "DD-r²SCAN": 2e-13, "HISS": 1.7e-13, "r²SCAN": 1.1e-13}, "its_range_among_the_hybrids_in_decades": 0.2, "in_HSE06": {"coupling_eV_per_u½Å": 0.063, "coupling_taken_at": "O_N–H_i(+1)", "Sommerfeld_factor_at_300_K": 22.0, "coefficient_at_300_K_cm³_per_s": 2.7e-06, "cross_section_cm²": {"150 K": 2.6e-13, "450 K": 8.5e-14}, "its_activation_energy_near_300_K_eV": -0.03}}, "hole_capture": {"reaction": "O_N–H_i(+1) + h⁺ → O_N–H_i(+2)", "centre": "repulsive", "energy_released_eV": {"HSE06": 3.35, "DD-r²SCAN": 3.82, "HISS": 3.96, "r²SCAN": 2.63}, "barrier_on_the_curves_eV": {"HSE06": 0.02, "DD-r²SCAN": 0.0, "HISS": 0.01}, "Marcus's_barrier_eV": {"HSE06": 0.0, "DD-r²SCAN": 0.01, "HISS": 0.01, "r²SCAN": 0.01}, "no_cross_section": "No usable electron–phonon coupling was obtained."}, "agreement_between_methods": {"the_level_lies": {"in the gap's upper half": "HSE06, DD-r²SCAN, HISS and r²SCAN"}, "the_lower_barrier_on_the_curves_is": {"neither, within 0.05 eV or both too high": "HSE06, DD-r²SCAN and HISS", "the electron's": "r²SCAN"}, "the_electron's_capture_is": {"not inverted": "HSE06, DD-r²SCAN, HISS and r²SCAN"}, "the_hole's_capture_is": {"not inverted": "HSE06, DD-r²SCAN, HISS and r²SCAN"}, "range_of_λ_among_the_hybrids_as_percent_of_its_mean": 12}, "atoms_in_HSE06": {"orbital_that_takes_the_carrier": "By Löwdin's projections at x = 0.44 and one k-point, which can make like atoms differ, it has 36% on H1 (mostly s), 20% on N1 (mostly p) and 6% on Al7 (mostly p), and 2% on the half of the atoms that is furthest from the defect.", "bonds_and_near_distances_that_change_most_Å_from_+2_to_+1": ["N1–H1 1.037 → 2.079", "Al7–N1 2.070 → 1.903", "Al2–N1 2.052 → 1.914", "N1–Al5 1.993 → 1.897", "Al1–N1 1.958 → 1.895", "Al1–O1 1.912 → 1.974"], "columns": "atom | place at x = 0, in Å from the defect's middle | move to x = 1, in Å | moments at x = 0 and 1, in μB | Bader charges likewise", "nearest_atoms": ["O1 | -0.80 0.12 -1.12 | -0.04 0.01 -0.02 | 0.00 0.03 | -1.79 -1.78", "H1 | 0.80 -0.12 1.12 | -0.07 -0.63 -0.79 | 0.00 0.32 | 0.37 -0.23", "N1 | 0.73 0.89 1.31 | 0.02 0.13 0.10 | 0.00 0.08 | -2.13 -2.42", "Al1 | 0.80 1.06 -0.64 | 0.01 -0.04 0.15 | 0.00 0.06 | 2.50 2.49", "Al2 | 2.46 0.10 2.06 | -0.14 0.02 -0.06 | 0.00 0.01 | 2.48 2.48", "Al3 | -2.41 1.05 -0.50 | 0.01 0.00 0.00 | 0.00 0.00 | 2.49 2.49", "Al4 | -0.80 -1.74 -0.50 | 0.03 0.02 0.01 | 0.00 0.06 | 2.49 2.49", "Al5 | -0.93 0.10 2.07 | 0.13 0.02 -0.04 | 0.00 0.01 | 2.48 2.48", "Al6 | -0.81 0.11 -3.11 | 0.01 0.01 0.02 | 0.00 0.00 | 2.49 2.49", "N2 | 2.31 -1.65 1.40 | 0.01 -0.03 0.01 | 0.00 0.05 | -2.47 -2.44", "N3 | -0.79 -1.64 1.38 | -0.02 -0.03 0.03 | 0.00 0.09 | -2.47 -2.42", "N4 | 2.31 0.11 -1.10 | 0.02 0.01 -0.01 | 0.00 0.06 | -2.48 -2.45", "N5 | 0.76 -2.55 -1.09 | 0.00 -0.04 -0.03 | 0.00 0.06 | -2.48 -2.45", "Al7 | 0.76 2.84 2.01 | 0.00 -0.01 0.00 | 0.00 0.01 | 2.49 2.48"]}, "curves_in_HSE06": {"columns": "x | Q in u½Å | the cell's energy in eV above its own minimum, of O_N–H_i(+2) | of O_N–H_i(+1). Brackets mark a point that the curve leaves out, as one charge's electrons are changing their state there or before it, and a dash one that wasn't obtained.", "points": ["-0.34 | -0.66 | 2.594 | (4.613)", "-0.26 | -0.50 | 1.416 | (3.423)", "-0.18 | -0.35 | 0.626 | (2.617)", "-0.11 | -0.21 | 0.209 | (2.180)", "0.00 | 0.00 | 0.000 | (1.898)", "0.11 | 0.22 | 0.164 | (1.744)", "0.22 | 0.43 | 0.551 | 1.447", "0.33 | 0.65 | 1.041 | 1.092", "0.44 | 0.87 | 1.552 | 0.756", "0.56 | 1.08 | 2.037 | 0.475", "0.67 | 1.30 | 2.472 | 0.261", "0.78 | 1.52 | 2.847 | 0.114", "0.89 | 1.74 | 3.161 | 0.028", "1.00 | 1.95 | 3.424 | 0.000", "1.25 | 2.44 | 3.893 | 0.139", "1.51 | 2.95 | 4.391 | 0.610", "1.77 | 3.45 | 4.957 | 1.416", "2.03 | 3.96 | (5.486) | 2.576"]}, "host_crystal": {"primitive_cell_Å": ["3.1071 0.0000 0.0000", "-1.5536 2.6908 0.0000", "0.0000 0.0000 4.9789"], "supercell_matrix": [[-4, 0, 0], [1, -2, 2], [2, 5, 0]], "nearest_image_Å": 12.4, "means_over_directions_in_r²SCAN": {"optical_permittivity": 4.24, "static_permittivity": 8.23, "mean_longitudinal_optical_phonon_meV": 113}, "masses_of_one_band_and_valley_in_HSE06": {"electron": {"density_of_states": 0.3, "harmonic_mean": 0.3}, "hole": {"density_of_states": 1.6, "harmonic_mean": 0.64}}}, "notes_on_the_results": {"notes_with_values_in_HSE06_unless_they_name_another_method": ["This O_N–H_i(+2) lies 0.04 eV above the lowest that was found at that charge. The level between the two charges' lowest states is at 3.39 eV from the valence band's edge.", "O_N–H_i(+1) is never the lowest charge (a negative U), by at least 0.95 eV: +2 and 0 are equal at 2.44 eV from the valence band's edge.", "In the search for starts this pair at +2 lay above its separated parts at every Fermi level, so there it isn't bound, and would last only while they can't move.", "When the lowest O_N–H_i(+2) was given an electron, it relaxed to a state 0.78 eV above the lowest O_N–H_i(+1).", "In HSE06 the carrier changes its orbital on the defect between the minima. The curves keep to one orbital, so barriers beyond that change are less sure.", "In HSE06, DD-r²SCAN, HISS and r²SCAN an atom moves by over 0.6 Å, so one straight vibration describes the change only roughly.", "In DD-r²SCAN, HISS and r²SCAN the curves leave out one or more points at or between the minima, from where the energy or slope breaks from their trend, so barriers beyond that are less sure."]}, "run_times": ["HSE06 relaxation and search for lower electronic states in our DFT code, 4 runs (161 atoms): 17 to 38 s each on one H100.", "HSE06 in our DFT code: both charges' relaxations, the points of both curves, and the searches for lower electronic states (161 atoms): 184 s on one H100.", "HSE06 relaxation of the perfect supercell, and band edges in the primitive cell, in our DFT code (160 atoms): 10 s on one H200.", "HSE06 electron–phonon couplings with the band edges in our DFT code (161 atoms): 92 s on one H100.", "DD-r²SCAN in our DFT code: both charges' relaxations, the points of both curves, and the searches for lower electronic states (161 atoms): 180 s on one H100.", "DD-r²SCAN relaxation of the perfect supercell, and band edges in the primitive cell, in our DFT code (160 atoms): 15 s on one H200.", "HISS in our DFT code: both charges' relaxations, the points of both curves, and the searches for lower electronic states (161 atoms): 212 s on one H100.", "HISS relaxation of the perfect supercell, and band edges in the primitive cell, in our DFT code (160 atoms): 26 s on one H200.", "r²SCAN in our DFT code: both charges' relaxations, the points of both curves, and the searches for lower electronic states (161 atoms): 587 s on 32 vCPUs (AMD EPYC 9755).", "r²SCAN relaxation of the perfect supercell, and band edges in the primitive cell, in our DFT code (160 atoms): 20 s on one H200."]}